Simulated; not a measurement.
{"formula": "LaAu5", "space_group": "P6/mmm", "property": "plasma frequency and Fermi velocity", "method": {"name": "r²SCAN", "program": "The DFT code and BoltzTraP2 26.3.1", "known_error": "In our tests on 28 metals, its plasma frequencies missed the measured ones by 13% in the median and were mostly too high, most of all in the magnets Fe and FeSn, at 1.7 and 2.6 times the measured."}, "notes": ["BoltzTraP2 interpolated the bands from 363 irreducible k-points. The sums over the Fermi surface are at 300 K, without spin–orbit coupling. The plasma frequency is Drude's, unscreened. All electrons are taken to have one mean free path λ, which isn't calculated. Correlations that make electrons heavier are left out."], "caution": "The crystal's structure or ground state is in some doubt; see the notes after the results.", "structure": {"cell": {"a": 5.561, "c": 4.727}, "sites": [["La", "1a", 0, 0, 0], ["Au", "2c", "1/3", "2/3", 0], ["Au", "3g", 0.5, 0, 0.5]], "relaxed_in": "r²SCAN", "starting_structure": "a calculated one from the Open Quantum Materials Database"}, "values": {"plasma_frequency_eV": 5.08, "rms_fermi_velocity_1e5_m_per_s": 7.44, "resistivity_times_mean_free_path_1e-16_ohm_m2": 15.5, "lowest_plasma_frequency_eV": 3.75, "highest_plasma_frequency_eV": 7.01, "resistivity_times_mean_free_path_along_best_axis_1e-16_ohm_m2": 8.77, "resistivity_times_mean_free_path_along_worst_axis_1e-16_ohm_m2": 25.2}, "ground_state": {"method": "r²SCAN", "program": "dft", "energy_above_hull_meV_per_atom": 66, "magnetic_order": "none"}, "notes_on_the_results": {"notes": ["The plasma frequency is 3.75 eV in the ab plane and 7.01 along c, with a root mean square of 5.08. On their own k-mesh, these sums have 0.38 states per eV and atom at the Fermi level.", "The resistivity times λ is 25.2 × 10⁻¹⁶ Ω m² in the ab plane and 8.77 along c, with a harmonic mean of 15.5.", "The remaining notes are on the crystal's structure and ground state.", "Another structure of this formula, one from OQMD in space group F-43m, lies 40 meV per atom below the crystal."]}, "run_times": {"this_property": ["r²SCAN single point with band energies, 2 runs (6 atoms, 441 k-points): 10 s (bands at 72 k-points) and 28 s (bands at 152 k-points) on 4 vCPUs (Intel Xeon).", "r²SCAN single point with band energies, 3 runs (6 atoms, 441 k-points): from 8 s to 13 s (both of those: bands at 320 k-points) on 16 vCPUs, summing to 30 s.", "BoltzTraP2, band interpolation and Boltzmann transport, 3 runs (6 atoms, 5 bands): from 6 s (72 irreducible k-points) to 9 s (363 irreducible k-points) on 4 vCPUs (AMD EPYC), summing to 21 s.", "Together these used 12 vCPU-minutes."]}}